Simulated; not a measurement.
{"formula": "Mg2PdZn2", "space_group": "C2/c", "property": "plasma frequency and Fermi velocity", "method": {"name": "r²SCAN", "program": "The DFT code and BoltzTraP2 26.3.1", "known_error": "In our tests on 28 metals, its plasma frequencies missed the measured ones by 13% in the median and were mostly too high, most of all in the magnets Fe and FeSn, at 1.7 and 2.6 times the measured."}, "notes": ["BoltzTraP2 interpolated the bands from 2664 irreducible k-points. The sums over the Fermi surface are at 300 K, without spin–orbit coupling. The plasma frequency is Drude's, unscreened. All electrons are taken to have one mean free path λ, which isn't calculated. Correlations that make electrons heavier are left out."], "structure": {"cell": {"a": 9.208, "b": 5.307, "c": 7.187, "beta": 109.74}, "sites": [["Mg", "8f", 0.1707, 0.1196, 0.1392], ["Pd", "4e", 0, 0.7468, 0.25], ["Zn", "8f", 0.1116, 0.3564, 0.4683]], "relaxed_in": "r²SCAN", "starting_structure": "a calculated one from the Alexandria database"}, "values": {"plasma_frequency_eV": 6.26, "rms_fermi_velocity_1e5_m_per_s": 8.98, "resistivity_times_mean_free_path_1e-16_ohm_m2": 12.2, "lowest_plasma_frequency_eV": 5.55, "highest_plasma_frequency_eV": 6.78, "resistivity_times_mean_free_path_along_best_axis_1e-16_ohm_m2": 10.6, "resistivity_times_mean_free_path_along_worst_axis_1e-16_ohm_m2": 15.1}, "ground_state": {"method": "r²SCAN", "program": "dft", "energy_above_hull_meV_per_atom": 89, "magnetic_order": "none"}, "notes_on_the_results": {"notes": ["The plasma frequency is 6.78 eV at 5° from [10−1], 6.39 along b and 5.55 at 9° from [101], with a root mean square of 6.26. On their own k-mesh, these sums have 0.31 states per eV and atom at the Fermi level.", "The resistivity times λ is 10.6 × 10⁻¹⁶ Ω m² along [10−1], 11.6 along b and 15.1 at 15° from [101], with a harmonic mean of 12.2."]}, "run_times": {"this_property": ["r²SCAN single point with band energies, 8 runs (10 atoms, 288 k-points): from 6 s (bands at 128 k-points) to 30 s (bands at 1,332 k-points) on 16 vCPUs, summing to 2.4 min.", "BoltzTraP2, band interpolation and Boltzmann transport, 4 runs (10 atoms, 5 bands): from 10 s (128 irreducible k-points) to 48 s (2,664 irreducible k-points) on 4 vCPUs (AMD EPYC), summing to 88 s.", "Together these used 43 vCPU-minutes."]}}